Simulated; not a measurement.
{"step": "Ru(CH2CHCHCH2)(PhEt)* + O* → Ru(CH2CHCHCH)(PhEt)* + OH*", "covered_by": "O*, 8 in the cell, or 5.0 a nm²", "abbreviations": {"PhEt": "ethylbenzene, C8H10"}, "face": "Ru(0001)", "about": "Part of a network of reactions for the thermal atomic layer deposition of Ru on itself. The slab was cut from the crystal at rev-vdW-DF2's lattice (a = 2.711, c = 4.276 Å), and is 6.4 Å thick, with its lowest 50% of atoms held. In rev-vdW-DF2's tests of this slab with Cl, CO and an adatom, a finer k-mesh than the energies' moved an energy of adsorption by up to 0.01 eV (0.5%), a wider cell (where the site was the same) by 0.01 eV (0.6%), and more held layers by 0.07 eV (3.3%), where the percentages are of those energies' mean size.", "method": "Plane-wave PAW DFT in our DFT code. rev-vdW-DF2 made the structures and vibrations, from starts that learned potentials proposed, and r²SCAN+rVV10, optB88-vdW and RPBE are single points on those structures. optB88-vdW is close kin to rev-vdW-DF2, so their agreement shows little. RPBE has no dispersion, so it binds large fragments too weakly, to the slab and to each other. A star marks what is adsorbed. Energies are electronic, with no zero-point energy unless they say so. PET-MAD ran with D3 dispersion. The slab is Ru100, with its lowest 50 atoms held, in a cell of 1.59 nm² by 25 Å, with a dipole correction. Its k-mesh is 2×2 shifted for structures and 3×3 shifted for energies, which are extrapolated from a Gaussian smearing of 0.2 eV. Each energy had a search for lower electronic states. rev-vdW-DF2's also tested for a magnet, and the other methods have spin only where it found one. In a bond or a structure the slab's atoms are marked (s) and the layer's (l), and z is from the slab's highest atom under the layer alone. Atoms count as bonded within 1.22 times the sum of their covalent radii plus 0.1 Å, and hollows of different stacking aren't told apart. Wavenumbers are with the slab held still, so by the reduced mass the stretch of a bond to one of its atoms is too low, by up to about half where that atom is much the lighter. The layer is held still too, so the stretch of a heavy atom's bond to one of its light atoms can be several times too low. The layer's copies are spectators, and whatever the equation names is added to them. Every structure has that same count, which stay whole on the slab but are arranged anew, and its energy is taken against the layer alone, as its own search arranged it, which needn't be the lowest way. What is added can squeeze the spectators into the rest of a small cell, which can cost more than on a wide face at this coverage. Only a metal atom that is added, bare or in a complex, may bond to spectators, and not if one of its ligands is their like. Any other bond to one counts as another species, and so as another step. Whether such a layer would form, or last at a process's temperature, isn't tested here. Each reactant and product is at its lowest found, in a cell of its own with the whole layer. But Ru(CH2CHCHCH2)(PhEt)* was sought by landing the free molecule, so a lower form may lie behind a barrier. A path may pass through such a form, and the values still count from the given one.", "the_layer_alone_in_rev-vdW-DF2": {"copies_by_their_bonds": {"O to 3 Ru": 8}}, "search": "The learned potential PET-MAD began 18 scans and 40 guesses with the bonds half made, tried tops in 64 further arrangements of the spectators, and refined the lowest. A further search put DFT's top on the clean face among the spectators. Another search began from a low pose of Ru(CH2CHCHCH2)(PhEt)* that DFT had relaxed. DFT tried only the lowest few paths, and a lower one may exist. Moves between sites, of the spectators too, are taken to be faster than the step.", "known_errors": ["Against 15 barriers of small molecules on Ru, Rh, Ir and NiAl, derived from measurements (three are those of functionals that match molecular beams, one of them RPBE), the mean absolute error was 0.41 eV (46% of the mean size) in rev-vdW-DF2, 0.50 (55%) in r²SCAN+rVV10, 0.35 (39%) in optB88-vdW and 0.16 (18%) in RPBE. On average rev-vdW-DF2 put the 7 from the gas 0.56 eV (77%) too low, the 5 splittings on the surface 0.29 eV (31%) too low and the 3 recombinations 0.28 eV (22%) too high. In rev-vdW-DF2, 29 differences between them of over 0.2 eV (0.87 on average) were 58% off, and 86% had the right sign. So rev-vdW-DF2 missed our pass mark (0.2 eV and 25%, with differences under 50% off and 85% right in sign). RPBE met it. Trends between faces are barely tested. No measured case had a halogen, a precursor or a large ligand, or was on Mo or a silicide.", "In all 26 whole reactions that were checked against tabulated enthalpies (of metal halides, carbonyls and RuO₄), all four methods put the way from the gaseous precursor to the film too far uphill, by a mean 1.6 to 1.9 eV a molecule (47% to 57% of the mean size). Their spread doesn't show this error, and how it's shared among the steps is unknown.", "That check is of clean faces. Among spectators only two values were checked, water's binding among O on Ru and CO's barrier to burning among O on Rh (with 0.44 of a layer, against the measured 0.5), and the mean absolute error was 0.18 eV (20% of the mean size) in rev-vdW-DF2, 0.33 (37%) in r²SCAN+rVV10, 0.18 (21%) in optB88-vdW and 0.27 (30%) in RPBE. These are too few for a pass.", "A lower arrangement may exist. A fragment that is no step's reactant has seldom had such a start.", "Of 161 random states and tops on covered faces, a search twice as long from another seed found one lower by over 0.1 eV for 29 (18%), by 1.12 eV at most, and only a higher one for 25. It found one for 1 of the 2 that had none.", "In 14 random cases with no spin in the narrower cells, VASP's r²SCAN+rVV10 gave the saddles' heights over their two ends within 0.008 eV of this program's on average (1.0% of their mean size), and 0.04 eV at worst."], "outcome": "The top is a saddle that was converged on DFT's forces, with a negative curvature along its mode. DFT relaxations from its two sides gave the structures before and after it. Those could stop at 0.05 eV/Å, so either may be a shelf and no true minimum.", "top_above_the_reactants_eV": {"covered": {"rev-vdW-DF2": 1.47, "r²SCAN+rVV10": 1.64, "optB88-vdW": 1.44, "RPBE": 1.34, "range": "0.30 eV, 20% of their mean size (0.20 eV without RPBE)"}, "clean": {"rev-vdW-DF2": 1.69, "r²SCAN+rVV10": 1.74, "optB88-vdW": 1.86, "RPBE": 2.22}}, "rise_of_the_top_from_the_clean_face_eV": {"rev-vdW-DF2": 1.22, "r²SCAN+rVV10": 1.36, "optB88-vdW": 1.03, "RPBE": 1.02, "range": "0.34 eV, 29% of their mean size (0.33 eV without RPBE)", "signs": "agree"}, "rates": {"about": "By transition-state theory, at kT/h over the highest in free energy of the top and the two sides, with no tunnelling, diffusion or count of equivalent paths. Where two fragments meet, a constant is per site, and is to be multiplied by both coverages. The adsorbate's atoms vibrate harmonically on a rigid slab, with imaginary modes and those under 50 cm⁻¹ raised to that, which understates the entropy of what is loosely bound. They leave out the layer's own vibrations and the entropy of its arrangements. The products apart have no energy here, so no rise to them is counted.", "°C": [200, 300, 400], "forward": {"rev-vdW-DF2_zero_point_change_to_the_top_eV": -0.12, "rev-vdW-DF2_prefactor_over_the_top_at_300_°C_per_s": "1.3e+13", "log10_rate_constant_per_s": {"rev-vdW-DF2": [-1.4, 1.2, 3.1], "r²SCAN+rVV10": [-3.1, -0.2, 1.8], "optB88-vdW": [-1.0, 1.6, 3.3], "RPBE": [0.1, 2.4, 4.1], "range": [3.2, 2.6, 2.3], "range_without_RPBE": [2.1, 1.8, 1.5]}}}, "in_rev-vdW-DF2": {"apart": {"Ru(CH2CHCHCH2)(PhEt)*": "Ru to 4 Ru; C to 2 Ru (×2); C to 1 Ru (×2); H to 1 Ru", "O*": "O to 3 Ru"}, "along_the_path": {"before": {"eV_against_the_top_on_the_structures_mesh": -0.96, "parting_C2–H3_Å": 1.11, "forming_H3–O30_Å": 2.71, "bonded": "Ru to 4 Ru; C to 1 Ru (×2); C to 2 Ru; H to 1 Ru; O to 3 Ru"}, "top": {"eV_against_the_top_on_the_structures_mesh": 0.0, "parting_C2–H3_Å": 1.3, "forming_H3–O30_Å": 1.35, "bonded": "Ru to 4 Ru; C to 1 Ru (×3); C to 2 Ru; H to 1 Ru; O to 2 Ru"}, "after": {"eV_against_the_top_on_the_structures_mesh": -0.83, "parting_C2–H3_Å": 2.33, "forming_H3–O30_Å": 0.98, "bonded": "Ru to 4 Ru; C to 2 Ru (×2); H to 1 Ru (×2); C to 1 Ru (×2); O to 2 Ru"}}, "at_the_top": {"bonds_to_the_slab_Å": {"Ru1–Ru(s)": [2.54, 2.58, 2.92, 3.13], "C2–Ru(s)": [2.25], "C24–Ru(s)": [2.27], "C26–Ru(s)": [2.36, 2.4], "H27–Ru(s)": [2.0], "C28–Ru(s)": [2.25], "O30–Ru(s)": [2.0, 2.04]}, "own_bonds_Å": {"Ru1–C2": 2.29, "C2–H3": 1.3, "Ru1–C5": 2.21, "C2–C5": 1.44, "Ru1–C7": 2.21, "C5–C7": 1.41, "Ru1–C9": 2.24, "C7–C9": 1.42, "C12–C16": 1.53, "C16–C19": 1.5, "Ru1–C20": 2.24, "C19–C20": 1.41, "Ru1–C22": 2.17, "C20–C22": 1.44, "C22–C24": 1.45, "C24–C26": 1.44, "C19–C28": 1.43, "C26–C28": 1.46}, "bader_charge_e": -0.73, "bader_charges_e": {"Ru1": 0.45, "C2": -0.38, "C5": -0.08, "C7": -0.07, "C9": -0.12, "C12": 0.04, "C16": 0.04, "C19": -0.0, "C20": -0.1, "C22": -0.09, "C24": -0.1, "C26": -0.17, "C28": -0.12, "O30": -0.84}, "work_function_eV": {"the_layer_alone": 5.69, "with_it": 4.46}, "wavenumbers_cm-1": "1246i 65 70 79 89 105 123 139 140 149 175 195 209 246 262 272 314 323 352 354 366 396 404 446 460 475 487 537 571 576 634 640 723 727 736 780 807 818 848 858 881 900 912 947 951 953 966 967 1034 1036 1051 1062 1081 1097 1125 1136 1151 1187 1217 1234 1251 1289 1301 1319 1346 1352 1364 1374 1394 1403 1418 1437 1438 1448 1463 2535 2755 2834 2888 2941 2952 3005 3021 3025 3030 3045 3050 3070 3079 3083", "to_the_nearest_spectators_Å": ["H25–O(l) 2.23", "H29–O(l) 2.42", "H18–O(l) 2.55"], "structure_Å": "Ru1 0.00 0.00 1.99; C2 -1.63 -1.60 2.13; H3 -2.90 -1.73 1.88; H4 -1.31 -2.66 2.19; C5 -1.38 -0.97 3.41; H6 -1.04 -1.60 4.23; C7 -1.41 0.43 3.63; H8 -1.05 0.80 4.60; C9 -1.71 1.32 2.57; H10 -1.56 2.39 2.73; H11 -2.63 1.09 1.99; C12 1.58 -3.40 3.89; H13 0.83 -3.41 3.09; H14 1.83 -4.45 4.12; H15 1.13 -2.96 4.79; C16 2.84 -2.66 3.44; H17 3.56 -2.60 4.28; H18 3.36 -3.24 2.66; C19 2.65 -1.25 2.95; C20 1.62 -0.44 3.48; H21 1.08 -0.83 4.35; C22 1.53 0.97 3.19; H23 1.07 1.64 3.92; C24 2.53 1.56 2.32; H25 2.68 2.64 2.42; C26 3.63 0.76 1.86; H27 4.63 1.30 1.86; C28 3.68 -0.67 2.15; H29 4.67 -1.12 2.27; O30 -4.09 -2.27 1.53; Ru(s) 2.14 1.28 0.11; Ru(s) -1.85 -1.02 -0.03; Ru(s) -0.54 1.37 -0.12; Ru(s) 0.89 -1.09 -0.13; Ru(s) 4.86 1.31 -0.13; Ru(s) 3.51 -1.04 -0.06; Ru(s) -3.26 -3.31 -0.03; Ru(s) -4.51 -1.04 0.00; O(l) 2.18 4.45 1.22; O(l) 6.22 -2.66 1.20; O(l) 2.09 -4.88 1.17"}}, "notes": ["Some of the clean face's values are from a cell of another width."], "doubts": ["Some of these results are doubtful; see the notes after them."], "notes_on_the_results": {"doubts": ["Ru(CH2CHCHCH2)(PhEt)* has a pose 0.24 eV lower in rev-vdW-DF2 that counts as broken, though its Ru–C distance is only 2.70 Å, so its energy depends on where a bond is taken to end.", "In rev-vdW-DF2 1 of 7 starts of Ru(CH2CHCHCH2)(PhEt)* didn't stay as they were. The lowest of those became Ru(CH2CHCHCH2)* + PhEt*, 0.24 eV below the given state, which may be short-lived.", "Ru(CH2CHCHCH2)(PhEt)* on the clean face is 0.16 eV higher in rev-vdW-DF2 in the lowest pose found with no bond past the usual limit."]}, "run_times": ["a search for a fragment's layers with the learned potential PET-MAD (137 atoms): 3,325 s on 16 vCPUs (AMD EPYC).", "anneals by molecular dynamics, and relaxations with a learned potential, and not DFT (108 atoms): 91 s on one shared H100.", "relaxations with a learned potential, and not DFT (108 atoms): 1 s on one shared H100.", "rev-vdW-DF2 relaxation of a slab in our DFT code, 4 runs (108 atoms): 76 to 169 s each on 16 vCPUs (AMD EPYC).", "rev-vdW-DF2 single point on a slab in our DFT code, with a search for lower electronic states, 4 runs (108 to 138 atoms): 48 to 1,639 s each on 16 vCPUs (AMD EPYC, Intel Xeon).", "a search for a fragment's poses with the learned potential PET-MAD (129 atoms): 1,349 s on 16 vCPUs (AMD EPYC).", "a search for a step's saddles with the learned potential PET-MAD, 4 runs (130 to 138 atoms): 669 to 3,557 s each on 16 vCPUs (AMD EPYC, Intel Xeon).", "a search for a fragment's poses among spectators with the learned potential PET-MAD (137 atoms): 1,127 s on 16 vCPUs (AMD EPYC).", "rev-vdW-DF2 search for a saddle and its ends in our DFT code, with the learned potential PET-MAD choosing the steps, 3 runs (138 atoms): 881 to 1,876 s each on 16 vCPUs (AMD EPYC).", "r²SCAN+rVV10 single point on a slab in our DFT code, with a search for lower electronic states, 2 runs (108 to 138 atoms): 403 to 749 s each on 16 vCPUs (AMD EPYC, Intel Xeon).", "optB88-vdW single point on a slab in our DFT code, with a search for lower electronic states, 2 runs (108 to 138 atoms): 111 to 149 s each on 16 vCPUs (AMD EPYC).", "RPBE single point on a slab in our DFT code, with a search for lower electronic states, 2 runs (108 to 138 atoms): 74 to 193 s each on 16 vCPUs (AMD EPYC, Intel Xeon).", "rev-vdW-DF2 force constants of an adsorbate by finite differences in our DFT code, 5 runs (138 atoms): 1,361 to 3,908 s each on 16 vCPUs (AMD EPYC, Intel Xeon)."]}